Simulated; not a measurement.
{"series": "added F (3/2 for each (1×1) cell), on bare bcc (110) faces of the class: metal", "what_changes": "the material, and with it the slab's cell and thickness", "about": "These values are gathered from the members' own records, and the series may have further members that aren't given here. A pair of members is compared in the methods that have both. The methods disagree on it if two put it in opposite orders, each by more than any stated margin, and it's otherwise too close to tell if one is within that margin. Signs are counted likewise. A percentage is null where the mean size is within the margin. Agreement between methods doesn't show that they're right.", "quantities": [{"quantity": "the mean energy of 1/2 F₂(g) → F(surface), in eV", "methods_and_checks": ["r²SCAN+rVV10, on the lowest structures that a search on learned potentials and DFT's relaxations found. A mean or a change counts from the starting surface. RPBE and rev-vdW-DF2 are single points on the r²SCAN+rVV10 structures and lattice, and of those only rev-vdW-DF2 has dispersion. The cell keeps the untreated lattice, so a modified layer can be strained. Energies have no zero-point, thermal or spin–orbit terms, and none is a barrier. Against measurements, r²SCAN+rVV10 overbound atoms on metals by a mean 12% of their bonds (28% for halogens), where RPBE erred by 5%, and its shifts of levels were off by 38%. Both missed our marks."], "members": [{"member": "bare Mo(110), at 21.5 per nm²", "note": "Back bonds broken in the cell: 6. Added atoms that lie beneath a neighbour: 1. Atoms other than H, N, O, S and halogens that lie over 1.2 Å from the starting places that they best match: 1 Mo (up to 5.7 Å; 1 lifted by over 1.5 Å, and at most 4.0).", "r²SCAN+rVV10": -3.85, "RPBE": -3.23, "rev-vdW-DF2": -3.58}, {"member": "bare Nb(110), at 19.6 per nm²", "note": "Back bonds broken in the cell: 6. Added atoms that lie beneath a neighbour: 1. Atoms other than H, N, O, S and halogens that lie over 1.2 Å from the starting places that they best match: 1 Nb (up to 4.3 Å; 1 lifted by over 1.5 Å, and at most 3.9). A lifted Nb is in a nearly free NbF₅ molecule, as its one bond to the rest is 2.31 Å long, against 1.83 for its shortest.", "r²SCAN+rVV10": -4.66, "RPBE": -4.0, "rev-vdW-DF2": -4.33}, {"member": "bare W(110), at 21.2 per nm²", "note": "Back bonds broken in the cell: 6. Added atoms that lie beneath a neighbour: 1. Atoms other than H, N, O, S and halogens that lie over 1.2 Å from the starting places that they best match: 1 W (up to 4.8 Å; 1 lifted by over 1.5 Å, and at most 4.0).", "r²SCAN+rVV10": -3.89, "RPBE": -3.28, "rev-vdW-DF2": -3.63}], "agreement": {"margin": 0.03, "all methods": {"on_each_member's_sign": {"agree": 3, "disagree": 0}, "on_each_pair's_order": {"agree": 3, "disagree": 0}}, "RPBE against r²SCAN+rVV10": {"on_each_member's_sign": {"agree": 3, "disagree": 0}, "on_each_pair's_order": {"agree": 3, "disagree": 0}, "mean_difference": 0.63, "mean_absolute_difference_as_percent_of_the_mean_size": 15.2, "mean_absolute_difference_in_changes_between_members_as_percent_of_their_mean_size": 6.2}, "rev-vdW-DF2 against r²SCAN+rVV10": {"on_each_member's_sign": {"agree": 3, "disagree": 0}, "on_each_pair's_order": {"agree": 3, "disagree": 0}, "mean_difference": 0.287, "mean_absolute_difference_as_percent_of_the_mean_size": 6.9, "mean_absolute_difference_in_changes_between_members_as_percent_of_their_mean_size": 8.6}}}, {"quantity": "the change of the work function, in eV", "methods_and_checks": ["r²SCAN+rVV10, on the lowest structures that a search on learned potentials and DFT's relaxations found. A mean or a change counts from the starting surface. RPBE and rev-vdW-DF2 are single points on the r²SCAN+rVV10 structures and lattice, and of those only rev-vdW-DF2 has dispersion. The cell keeps the untreated lattice, so a modified layer can be strained. Energies have no zero-point, thermal or spin–orbit terms, and none is a barrier. Against measurements, r²SCAN+rVV10 overbound atoms on metals by a mean 12% of their bonds (28% for halogens), where RPBE erred by 5%, and its shifts of levels were off by 38%. Both missed our marks. A rebuilt layer's shift of levels depends on the structure that its search ended in, which all the methods share. In 76 such layers a second search moved it by a mean 22% (0.24 eV) in r²SCAN+rVV10, and by up to 2 eV, with a change of sign. It moved 78 plain overlayers' shifts by a mean 4%, and seven of those by 0.05 to 0.5 eV."], "members": [{"member": "bare Mo(110), at 21.5 per nm²", "r²SCAN+rVV10": 1.89, "RPBE": 1.67, "rev-vdW-DF2": 1.57}, {"member": "bare Nb(110), at 19.6 per nm²", "r²SCAN+rVV10": 1.13, "RPBE": 1.14, "rev-vdW-DF2": 1.17}, {"member": "bare W(110), at 21.2 per nm²", "r²SCAN+rVV10": 0.71, "RPBE": 0.71, "rev-vdW-DF2": 0.73}], "agreement": {"margin": 0.03, "all methods": {"on_each_member's_sign": {"agree": 3, "disagree": 0}, "on_each_pair's_order": {"agree": 3, "disagree": 0}}, "RPBE against r²SCAN+rVV10": {"on_each_member's_sign": {"agree": 3, "disagree": 0}, "on_each_pair's_order": {"agree": 3, "disagree": 0}, "mean_difference": -0.07, "mean_absolute_difference_as_percent_of_the_mean_size": 6.2, "mean_absolute_difference_in_changes_between_members_as_percent_of_their_mean_size": 19.5}, "rev-vdW-DF2 against r²SCAN+rVV10": {"on_each_member's_sign": {"agree": 3, "disagree": 0}, "on_each_pair's_order": {"agree": 3, "disagree": 0}, "mean_difference": -0.0867, "mean_absolute_difference_as_percent_of_the_mean_size": 10.2, "mean_absolute_difference_in_changes_between_members_as_percent_of_their_mean_size": 30.5}}}]}